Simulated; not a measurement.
{"formula": "C20H18Cl4N8Pd2", "space_group": "P-1", "property": "spin–orbit splittings at the band edges", "method": {"name": "r²SCAN with spin–orbit coupling", "program": "dft", "known_error": "In our tests on 11 semiconductors with no atom heavier than tellurium, r²SCAN's split-off energies were typically 5% under the measured ones (in Carrier and Wei, arXiv:cond-mat/0403409), while its gaps are usually too narrow, and its spin splittings have had only one test against measurement (Sakano et al., arXiv:1205.3005)."}, "notes": ["The bands, and so the gap, were made self-consistent with spin–orbit coupling, with no atom moved.", "The crystal has an inversion, which with time reversal keeps every level twofold, so no band's spins are split.", "Coordinates of k are in the reciprocal axes of the conventional cell.", "The remaining notes are on the crystal's structure and ground state.", "In a crystal of molecules, the gap in r²SCAN+rVV10 was typically 35 to 45% narrower than by G₀W₀ in our tests."], "values": {"r²SCAN_gap_without_the_coupling_eV": 2.58, "r²SCAN_gap_with_the_coupling_eV": 2.55, "valence_top_at": "zone-boundary point k = (0, 0, 0.5)", "conduction_bottom_at": "zone-boundary point k = (0, 0.5, −0.5)", "valence_spin_splitting_meV": 0, "valence_spin_splitting_coefficient_α_eV_Å": 0, "conduction_spin_splitting_meV": 0, "conduction_spin_splitting_coefficient_α_eV_Å": 0}, "structure": {"cell": {"a": 7.392, "b": 8.209, "c": 10.216, "alpha": 97.99, "beta": 106.08, "gamma": 100.43}, "sites": [["Pd", "2i", 0.141, 0.0254, 0.2227], ["C", "2i", 0.1627, 0.6093, 0.7014], ["C", "2i", 0.1582, 0.4311, 0.2565], ["C", "2i", 0.2048, 0.8823, 0.7006], ["C", "2i", 0.2439, 0.4366, 0.0356], ["C", "2i", 0.2875, 0.744, 0.6828], ["C", "2i", 0.2905, 0.1776, 0.0057], ["C", "2i", 0.3065, 0.3261, 0.9536], ["C", "2i", 0.3339, 0.4625, 0.3848], ["C", "2i", 0.3431, 0.3704, 0.4902], ["C", "2i", 0.4908, 0.5924, 0.3958], ["N", "2i", 0.0155, 0.6681, 0.7301], ["N", "2i", 0.0392, 0.8353, 0.7284], ["N", "2i", 0.1936, 0.3548, 0.131], ["N", "2i", 0.2243, 0.1967, 0.1145], ["H", "2i", 0.1276, 0.5535, 0.2395], ["H", "2i", 0.1614, 0.4768, 0.6949], ["H", "2i", 0.223, 0.2693, 0.4852], ["H", "2i", 0.2348, 0.5668, 0.0374], ["H", "2i", 0.2542, 0.0114, 0.6937], ["H", "2i", 0.3231, 0.0593, 0.9719], ["H", "2i", 0.355, 0.348, 0.8663], ["H", "2i", 0.4201, 0.7441, 0.6585], ["H", "2i", 0.4812, 0.6685, 0.3164], ["Cl", "2i", 0.0582, 0.8367, 0.3542], ["Cl", "2i", 0.3298, 0.8615, 0.152]], "relaxed_in": "r²SCAN+rVV10", "starting_structure": "a measured one from the Crystallography Open Database"}, "ground_state": {"method": "r²SCAN+rVV10", "program": "dft", "energy_above_hull_meV_per_atom": 300, "magnetic_order": "none"}, "notes_on_the_results": {"notes": ["Without the coupling, neither edge is a threefold level that lies clear of the other bands, so no split-off energy is given.", "The remaining notes are on the crystal's structure and ground state.", "Its volume ends 8% smaller than in the measured structure from which it began. The calculation leaves out thermal and zero-point expansion."]}, "run_times": {"this_property": ["r²SCAN single point, 2 runs (52 atoms): 7 s (18 k-points) and 20 s (75 k-points) on 16 vCPUs (AMD EPYC).", "r²SCAN single point with band energies, 2 runs (52 atoms, 18 k-points): 18 s (bands at 51 k-points) and 22 s (bands at 86 k-points) on 16 vCPUs (AMD EPYC).", "r²SCAN+SOC single point with band energies (52 atoms, 18 k-points, with a search for the band edges over many further k-points): 27 s on 16 vCPUs (AMD EPYC).", "Together these used 25 vCPU-minutes."]}}